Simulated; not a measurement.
{"formula": "Al2Te3", "space_group": "R3", "property": "relaxed structure and formation energy", "method": {"name": "r²SCAN+rVV10", "program": "our DFT code"}, "notes": ["The values with spin–orbit coupling rest on a further run, with no atom moved. All the others leave it out. In our tests on six compounds, our DFT code and VASP differed by 0.01 eV per atom on average in the coupling's effect on the formation energy.", "The hull is built from a list of measured and predicted phases of these elements, in the same method. Most of those were relaxed by a learned potential and then loosely by DFT, which in a few left the potential's cell as it was.", "A label such as Al1 counts that element's sites, in the structure's order.", "The formation energy is relative to fcc Al and trigonal Te.", "Without spin–orbit coupling, a narrow gap in r²SCAN+rVV10 of a compound of Sb, Te, Hg or Tl can be too wide as well as too narrow.", "With spin–orbit coupling a gap in r²SCAN+rVV10 is usually too narrow, so it needn't be nearer the real one than the gap without."], "caution": "Some of these results are doubtful; see the notes after them.", "structure": {"cell": {"a": 7.24, "c": 20.898}, "sites": [["Al", "3a", 0, 0, 0], ["Al", "9b", -0.0093, 0.3227, 0.4692], ["Te", "3a", 0, 0, 0.1942], ["Te", "3a", 0, 0, 0.5295], ["Te", "3a", 0, 0, 0.8596], ["Te", "9b", 0.0206, 0.3362, 0.3492]], "relaxed_in": "r²SCAN+rVV10", "before_relaxation": {"source": "a calculated one from the Materials Project", "space_group": "R3", "cell": {"a": 7.324, "c": 21.6}, "sites": [["Al", "3a", 0, 0, 0], ["Al", "9b", 0.0014, 0.3257, 0.4512], ["Te", "3a", 0, 0, 0.1691], ["Te", "3a", 0, 0, 0.5123], ["Te", "3a", 0, 0, 0.8419], ["Te", "9b", 0.0104, 0.318, 0.3338]]}}, "values": {"formation_energy_eV_per_atom": -0.466, "energy_above_hull_meV_per_atom": 60, "cohesive_energy_eV_per_atom": 3.47, "band_gap_eV": 1.07, "gap_is_direct": false, "least_direct_gap_eV": 1.17, "density_g_per_cm3": 4.59, "volume_Å3_per_atom": 31.62, "magnetic_order": "none", "formation_energy_with_spin_orbit_eV_per_atom": -0.456, "band_gap_with_spin_orbit_eV": 0.81, "least_direct_gap_with_spin_orbit_eV": 0.93, "dimensions_of_bonding": 3, "is_polar": true, "nearest_neighbours_Å": {"Al–Te": 2.51}, "neighbours": {"Al1": "4 Te (3 at 2.57 and 1 at 2.94 Å) [AlTe₄, with angles of 97 and 118°]", "Al2": "4 Te (1 at 2.51, 2 at 2.68 and 1 at 2.76 Å) [AlTe₄ tetrahedron, angles 100 to 121°]", "Te1": "3 Al at 2.68 Å", "Te2": "3 Al at 2.68 Å", "Te3": "4 Al (3 at 2.76 and 1 at 2.94 Å)", "Te4": "2 Al at 2.51 and 2.57 Å (94° apart)"}, "shortest_distances_of_other_pairs_Å": {"Al–Al": 3.71}, "lowest_mixture_of_other_formulas": [{"formula": "Al7Te10", "space_group": "R32", "share_of_atoms": 0.907, "formation_energy_eV_per_atom": -0.52, "structure_is_from": "the Materials Project"}, {"formula": "Al2Te5", "space_group": "C2/m", "share_of_atoms": 0.093, "formation_energy_eV_per_atom": -0.384, "structure_is_from": "the Materials Project"}], "energy_above_that_mixture_meV_per_atom": 41}, "measured": ["Measured on Al2Te3 (phase not stated): band gap 2.4 eV.", "Measured on Al2Te3 (hexagonal, P63mc): band gap 2.2 eV.", "Measured on Al2Te3 (hexagonal, P63mc): band gap 2.3 eV.", "Measured on Al2Te3 (phase not stated): band gap 2.5 eV.", "Measured on Al2Te3 (phase not stated): cohesive energy 3.36 eV per atom (heats of formation).", "Measured on Al2Te3 (disordered-vacancy wurtzite type, P63mc): density 4.54 g/cm³.", "Measured on Al2Te3 (phase not stated): density 4.5 g/cm³ (300 K).", "Measured on Al2Te3 (phase not stated): formation enthalpy -78 kcal/mol, or -0.676 eV/atom (298 K, combustion microbomb calorimetry).", "Measured on Al2Te3 (phase not stated): formation enthalpy -318.8 kJ/mol (298 K).", "Measured on Al2Te3 (phase not stated): formation enthalpy -318.8 kJ/mol, or -0.6608 eV/atom (298 K).", "Measured on Al2Te3 (wurtzite, P63mc): optical gap 2.2 eV (300 K)."], "notes_on_the_results": {"notes": ["DFT reaches this structure both by itself and after a learned potential has taken the relaxation's first steps. No distortion of lower symmetry was looked for, except any that an order of spins or orbitals brings, so the crystal may be unstable against one.", "The crystal's relaxation moved far from the starting structure.", "Through its 4 Te, Al1 shares corners with 6 Al (Al–Te–Al 94 to 116°). Through its 4 Te, Al2 shares corners with 8 Al (Al–Te–Al 94 to 116°).", "The crystal's strongest bonds, judged by their lengths, formed layers before its relaxation, and now form a three-dimensional network. A bond that joins them, Al–Te, has shortened from 3.41 to 2.94 Å.", "The crystal lies 60 meV per atom above another structure of this formula, one from the Materials Project in space group P2_1/c. That structure has a formation energy of −0.526 eV per atom and 33.2 Å³ per atom, and is listed with 40 atoms in its primitive cell. On its own mesh of k-points, that structure's gap is 2.1 eV in r²SCAN+rVV10. The Materials Project or the COD lists a sample in that space group.", "No moments survive from a start with parallel spins.", "The band gap is indirect, from Γ to a point near k = (0.43, 0.14, 0). The least direct gap lies at Γ. Here k is in the reciprocal axes of the conventional cell."], "on_the_method": {"known_error": "On compounds with a large volume per atom in our tests, it missed measured formation enthalpies by 0.06 eV per atom and volumes by 1.7% on average. Its competing phases and elements may have used any of our builds. Put on one zero, their energies agreed within 0.13 meV per atom in nine of ten, but about one magnetic run in fifty ended in another state."}}, "run_times": {"relaxation_and_ground_state": ["The learned potential PET-MAD, first guess at the structure, which DFT may not use (10 atoms): 10 s on 4 vCPUs (AMD EPYC).", "Our DFT code, r²SCAN+rVV10 single point, 4 runs (10 atoms): from 13 s (25 k-points) to 27 s (50 k-points, spin-polarised) on 4 vCPUs (Intel Xeon), summing to 89 s.", "Our DFT code, r²SCAN+rVV10 relaxation (10 atoms, 50 k-points, 6 steps): 9 s on 16 vCPUs (Intel Xeon).", "Our DFT code, r²SCAN+rVV10 relaxation (10 atoms, 25 k-points, 6 steps): 29 s on 4 vCPUs (Intel Xeon).", "Our DFT code, r²SCAN+rVV10 single point with band energies (10 atoms, 50 k-points, bands at 51 k-points): 9 s on 16 vCPUs (Intel Xeon).", "Our DFT code, r²SCAN+rVV10 single point with band energies, 2 runs (10 atoms, 50 k-points): 26 s (bands at 30 k-points) and 28 s (bands at 19 k-points) on 4 vCPUs (Intel Xeon).", "Our DFT code, r²SCAN+rVV10+SOC single point with band energies, 2 runs (10 atoms, 25 k-points): 14 s (bands at 9 k-points) and 15 s (with a search for the band edges over many further k-points) on 16 vCPUs (Intel Xeon).", "Together these used 25 vCPU-minutes."]}}